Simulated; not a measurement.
{"formula": "Ti6CuGa2", "space_group": "P-62m", "property": "altermagnetism and spin splitting", "method": {"name": "r²SCAN", "program": "dft", "known_error": "Its classing of a given order agreed with a second analysis for all 137 antiferromagnets in our tests, so it is as sure as the calculated order and structure."}, "notes": ["The remaining notes are on the crystal's structure and ground state.", "r²SCAN can give a metal moments that are too large, or that the real one lacks, and can choose the wrong order."], "structure": {"cell": {"a": 7.3, "c": 3.153}, "sites": [["Ti", "3f", 0.396, 0, 0], ["Ti", "3g", 0.7334, 0, 0.5], ["Cu", "1a", 0, 0, 0], ["Ga", "2d", "1/3", "2/3", 0.5]], "relaxed_in": "r²SCAN", "starting_structure": "a calculated one from the Alexandria database"}, "values": {"is_altermagnet": false, "largest_spin_moment_within_a_sphere_μB": 0.6}, "ground_state": {"method": "r²SCAN", "program": "dft", "energy_above_hull_meV_per_atom": 51, "magnetic_order": "antiferromagnetic"}, "notes_on_the_results": {"notes": ["In the calculated order, spins are opposed in all of the Ti2–Ti2 pairs at 3.15 Å and in none at 3.37 Å. An element's sites are numbered as they come in the structure. The real crystal's pattern can be another.", "It isn't an altermagnet, since a translation takes one spin's atoms to the other's, which makes the two spins' bands the same at every k-point. None of the orders that were searched is one."]}}